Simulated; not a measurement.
{"material": "amorphous In₈₅Ge₁₅ oxide", "family": "amorphous oxide semiconductors", "design": {"base": "In", "second": "Ge", "second_percent": 15, "third": null, "third_percent": 0, "fourth": null, "fourth_percent": 0}, "nominal_atomic_percent": {"Ge": 5.83, "In": 33.01, "O": 61.17}, "method": "One cell of this glass, which learned potentials quenched from the melt and DFT then relaxed. One cell's values scatter about the glass's. Springs kept the hot anions from pairing. So fast a quench leaves more disorder than a real glass has, and the composition may really crystallise or unmix. VASP then calculated the cells in r²SCAN+rVV10 at one k-point, without spin. A cell counts as relaxed if no force is over 0.15 eV/Å. A learned potential proposes how the ions follow a strain or a field, and directions in which it slides are pinned. That can leave one cell's modulus a fifth too high. The moduli are Voigt's averages, an upper bound. Neighbours are counted within 1.32 times the cation's usual distance to its three nearest anions, and their means are over the cations. The mean bond length averages each kind of bond's median. The formation energy is from the elements' crystals and molecules, whose runs had their own cutoff and k-meshes, with no correction. The electrons' responses are plain r²SCAN's. ε∞ is from our DFT code, by perturbation theory on a 3×3×3 mesh, with the cells as VASP had relaxed them. The ions' part of κ is VASP's, with Born charges from a finite field at one k-point. The spectrum is VASP's, of independent electrons on a 3×3×3 mesh, with the empty bands raised by HSE06's shift. Tauc's line is fitted where α is 30,000 to 200,000 per cm, and no gap is given where it ends well below the cells' lowest transitions. The index is at 633 nm, from our DFT code's ε∞, with that spectrum's dispersion.", "check_against_measurements": {"summary": "Against measurements on dense films and bulk glasses of oxides and oxynitrides, this method's mean error, and its root-mean-square error in a change, were: density 1% low and 5% (45 cases); Young's modulus 18% low and 21% (29 cases); index 1% high and 3% (34 cases); dielectric constant κ 3% low and 37% (76 cases); Tauc gap 13% low and 23% (31 cases, and 1 with no value). Over amorphous materials of all sorts, they were 1% high and 2% for 50 bond lengths, and 1% high and 13% for 53 coordination numbers. No formation energy or thermal conductivity was compared. Those cases had ε∞ from VASP's finite field at one k-point, so the index and κ with our DFT code's ε∞ haven't been compared with measurements.", "properties": {"density": {"bar": "met", "least_change_taken_as_resolved": "12%"}, "Young's modulus": {"bar": "missed, with an error in a change of 21% (23% among films), against a bar of 11% and 64% for predicting no change", "least_change_taken_as_resolved": "26%"}, "refractive index": {"bar": "missed, with an error in a change of 4.1% among films, against a bar of 3.5% and 19% for predicting no change", "least_change_taken_as_resolved": "7%"}, "dielectric constant κ": {"bar": "missed, with an error in a change of 37% (45% among films), against a bar of 15% and 90% for predicting no change", "least_change_taken_as_resolved": "57%"}, "mean bond length": {"bar": "missed, with an error in a change of 2.7% among films, against a bar of 2% and 22% for predicting no change", "least_change_taken_as_resolved": "4%"}, "mean coordination number": {"bar": "missed, with an error in a change of 13% (15% among films), against a bar of 10% and 69% for predicting no change", "least_change_taken_as_resolved": "17%"}}}, "atoms_in_the_cell": {"Ge": 6, "In": 34, "O": 63}, "density_g_per_cm3": 6.593, "youngs_modulus_gpa": 110.215, "mean_coordination": 5.475, "mean_bond_length_angstrom": 2.105, "formation_energy_ev_per_atom": -1.794, "static_dielectric_constant": 16.841, "refractive_index": 2.143, "bulk_modulus_gpa": 120.828, "shear_modulus_gpa": 40.882, "electronic_dielectric_constant": 4.332, "hse06_gap_between_levels_at_gamma_ev": 2.334, "failures": [], "structure_from_the_learned_potential": {"cubic_cell_side_angstrom": 11.071, "positions_angstrom": {"Ge": [[10.462, 3.51, 10.16], [6.858, 0.211, 10.628], [9.657, 9.815, 5.912], [2.316, 6.941, 6.02], [5.842, 7.866, 3.898], [7.347, 4.988, 3.445]], "In": [[6.042, 8.201, 0.37], [5.29, 2.203, 3.678], [0.141, 6.539, 8.635], [6.589, 10.615, 5.108], [2.838, 1.841, 6.41], [8.938, 1.019, 7.928], [4.471, 10.591, 2.111], [4.96, 4.846, 0.973], [7.911, 3.41, 0.988], [2.54, 4.286, 3.818], [1.561, 5.781, 0.53], [5.519, 2.966, 9.144], [5.156, 5.665, 6.207], [9.396, 8.831, 9.954], [9.424, 6.396, 0.93], [8.974, 1.765, 4.421], [9.167, 9.585, 2.587], [2.246, 3.899, 8.864], [3.825, 10.707, 9.38], [3.492, 9.95, 5.692], [6.578, 9.14, 7.94], [1.319, 0.567, 3.251], [1.005, 9.837, 8.087], [7.646, 3.702, 6.737], [10.85, 3.459, 2.634], [8.338, 6.898, 6.164], [7.245, 5.802, 9.522], [3.645, 7.373, 9.318], [2.866, 2.231, 0.687], [10.897, 4.119, 6.465], [9.957, 0.659, 0.211], [2.941, 7.783, 2.82], [10.714, 6.561, 3.896], [1.429, 9.663, 0.463]], "O": [[4.529, 1.573, 1.825], [11.024, 10.297, 10.067], [3.754, 6.818, 7.319], [11.062, 10.794, 1.797], [8.689, 5.951, 4.272], [0.958, 6.063, 6.764], [9.091, 4.665, 10.481], [3.134, 5.37, 2.037], [2.5, 9.978, 2.451], [4.807, 0.016, 4.126], [10.432, 8.411, 8.138], [7.121, 9.119, 3.681], [5.157, 8.961, 9.498], [2.729, 0.07, 7.685], [10.746, 7.16, 10.588], [9.842, 8.172, 5.404], [2.144, 0.336, 5.102], [7.831, 1.42, 0.321], [10.043, 2.724, 0.82], [5.958, 6.246, 3.247], [7.221, 2.197, 8.073], [3.886, 2.972, 7.905], [0.019, 5.389, 1.881], [6.981, 1.536, 4.758], [5.442, 0.918, 9.814], [4.182, 8.27, 4.521], [2.124, 5.938, 9.563], [2.704, 0.293, 11.043], [2.385, 9.048, 9.547], [10.053, 7.81, 2.37], [6.578, 4.416, 5.089], [7.812, 10.503, 9.284], [5.306, 10.19, 6.734], [2.154, 7.742, 0.927], [11.036, 4.445, 8.717], [9.352, 10.67, 4.358], [5.125, 6.48, 10.645], [1.358, 2.986, 7.154], [3.842, 3.635, 10.605], [9.131, 5.201, 7.018], [1.844, 2.626, 2.459], [8.057, 10.186, 6.635], [2.041, 8.66, 6.516], [6.487, 4.108, 10.639], [4.962, 8.391, 2.157], [6.045, 10.258, 0.718], [8.619, 3.446, 3.151], [3.343, 5.669, 5.174], [7.884, 7.447, 10.812], [1.156, 3.568, 10.758], [9.374, 2.493, 6.355], [6.199, 4.855, 7.909], [7.703, 7.441, 8.154], [10.088, 1.89, 9.468], [8.727, 9.985, 0.616], [10.891, 1.834, 3.888], [7.818, 5.42, 1.714], [1.554, 7.271, 4.297], [6.353, 7.415, 5.671], [0.457, 4.568, 4.426], [6.101, 3.774, 2.465], [10.561, 10.903, 6.961], [3.755, 2.933, 4.828]]}}, "structure_relaxed_by_dft": {"cubic_cell_side_angstrom": 11.044, "positions_angstrom": {"Ge": [[10.448, 3.502, 10.131], [6.847, 0.188, 10.609], [9.643, 9.775, 5.895], [2.319, 6.937, 6.0], [5.828, 7.857, 3.904], [7.336, 4.975, 3.447]], "In": [[6.016, 8.167, 0.392], [5.29, 2.195, 3.665], [0.124, 6.541, 8.598], [6.566, 10.594, 5.097], [2.848, 1.832, 6.4], [8.915, 1.009, 7.908], [4.398, 10.587, 2.061], [4.961, 4.817, 0.968], [7.904, 3.407, 0.995], [2.538, 4.252, 3.821], [1.602, 5.722, 0.53], [5.509, 2.95, 9.129], [5.142, 5.652, 6.194], [9.317, 8.816, 9.865], [9.416, 6.407, 0.915], [8.962, 1.752, 4.431], [9.112, 9.57, 2.562], [2.257, 3.915, 8.809], [3.819, 10.667, 9.363], [3.475, 9.93, 5.651], [6.523, 9.073, 7.875], [1.292, 0.545, 3.247], [0.996, 9.831, 8.065], [7.621, 3.687, 6.727], [10.819, 3.456, 2.636], [8.34, 6.886, 6.171], [7.258, 5.778, 9.505], [3.631, 7.354, 9.308], [2.844, 2.222, 0.669], [10.866, 4.113, 6.438], [9.925, 0.656, 0.196], [2.946, 7.739, 2.812], [10.69, 6.56, 3.879], [1.386, 9.589, 0.454]], "O": [[4.519, 1.602, 1.807], [10.978, 10.269, 10.024], [3.75, 6.809, 7.307], [11.008, 10.758, 1.781], [8.676, 5.935, 4.283], [0.959, 6.053, 6.743], [9.088, 4.681, 10.453], [3.144, 5.331, 2.042], [2.459, 9.913, 2.476], [4.801, 0.005, 4.083], [10.387, 8.414, 8.052], [7.119, 9.096, 3.671], [5.149, 8.925, 9.474], [2.695, 0.107, 7.705], [10.697, 7.214, 10.526], [9.84, 8.138, 5.358], [2.132, 0.343, 5.092], [7.809, 1.426, 0.314], [10.028, 2.721, 0.816], [5.944, 6.228, 3.278], [7.205, 2.183, 8.067], [3.901, 2.984, 7.861], [0.029, 5.382, 1.853], [6.965, 1.543, 4.776], [5.423, 0.912, 9.801], [4.167, 8.23, 4.547], [2.111, 5.925, 9.534], [2.737, 0.234, 0.044], [2.365, 9.02, 9.523], [10.039, 7.813, 2.353], [6.561, 4.405, 5.088], [7.779, 10.464, 9.234], [5.266, 10.202, 6.727], [2.165, 7.692, 0.909], [11.021, 4.442, 8.694], [9.325, 10.641, 4.341], [5.097, 6.454, 10.636], [1.371, 2.999, 7.108], [3.837, 3.629, 10.566], [9.108, 5.188, 7.037], [1.834, 2.614, 2.453], [8.027, 10.116, 6.605], [2.035, 8.657, 6.508], [6.489, 4.092, 10.615], [4.939, 8.366, 2.174], [6.005, 10.225, 0.729], [8.606, 3.432, 3.157], [3.336, 5.643, 5.157], [7.85, 7.429, 10.805], [1.178, 3.532, 10.721], [9.354, 2.497, 6.351], [6.191, 4.856, 7.9], [7.726, 7.437, 8.171], [10.067, 1.884, 9.435], [8.657, 9.973, 0.589], [10.874, 1.833, 3.899], [7.818, 5.423, 1.722], [1.552, 7.27, 4.282], [6.351, 7.432, 5.704], [0.455, 4.57, 4.408], [6.098, 3.766, 2.465], [10.53, 10.9, 6.926], [3.757, 2.907, 4.817]]}}, "run_times": ["r²SCAN response to a field in our DFT code, 4 runs (103 atoms): 29 to 34 s each on one H100."]}